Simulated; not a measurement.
{"formula": "C8H6Cl2O4", "space_group": "Pnma", "property": "point defect", "of": {"defect": "H vacancy", "site": ["H", "8d", 0.0478, 0.5265, 0.7313]}, "method": {"name": "r²SCAN+rVV10 supercell at one k-point, searched from several starting structures in PBEsol, corrected for its size, and set against HSE06's band edges", "program": "VASP 6.6.1, with our DFT code for the band edges and the permittivity, and pydefect 0.10.1 for the correction"}, "caution": "Some of these results are doubtful; see the notes after them.", "values": {"host_band_gap_eV": 1.91, "stable_charges": [0], "further_charges_may_be_stable": true, "transition_levels": [], "formation_energy_with_fermi_level_at_valence_band_top_eV": {"+1": 0.61, "0": -0.05, "-1": 2.44}, "formation_energy_with_fermi_level_in_mid_gap_eV": -0.05, "growth_for_these_energies": {"chemical_potentials_from_elements_at_0_K_eV": {"H": -0.6}, "in_equilibrium_with": ["the phases into which the crystal would decompose, in its place", "elemental C", "solid CO₂ from the Materials Project", "solid (H₃O)Cl from the Materials Project", "solid (H₃O)Cl·2H₂O from the Materials Project"]}, "unpaired_electrons": {"0": 1}}, "structure": {"cell": {"a": 9.891, "b": 15.994, "c": 5.403}, "sites": [["C", "4c", 0.1103, 0.25, 0.1661], ["C", "4c", 0.2841, 0.25, 0.7395], ["C", "8d", 0.0112, 0.59, 0.7069], ["C", "8d", 0.1429, 0.1701, 0.036], ["C", "8d", 0.2312, 0.1719, 0.8436], ["H", "8d", 0.0261, 0.0997, 0.48], ["H", "8d", 0.0478, 0.5265, 0.7313], ["H", "8d", 0.0904, 0.6346, 0.7514], ["O", "4c", 0.0667, 0.25, 0.3763], ["O", "4c", 0.3648, 0.25, 0.567], ["O", "8d", 0.099, 0.0971, 0.1185], ["Cl", "8d", 0.2163, 0.5804, 0.2094]], "relaxed_in": "r²SCAN+rVV10", "starting_structure": "a measured one from the Crystallography Open Database"}, "ground_state": {"method": "r²SCAN+rVV10", "program": "our DFT code", "energy_above_hull_meV_per_atom": 367, "magnetic_order": "none"}, "notes_on_the_results": {"notes": ["Charges from +3 to −1 were calculated, in a supercell of 160 atoms whose images lie 10.8 Å apart. There, at one mean-value k-point, away from Γ, VASP relaxed ten defect structures with PBEsol, and then, with r²SCAN+rVV10, the best at each charge that the defect held. A relaxation stops, often at its first step in the second functional, once it is predicted to gain under 4 meV more in the first or 8 meV in the second, and that gain is counted. One that runs out of steps may have up to 50 meV left. The size correction (after Kumagai and Oba) uses a static permittivity of 3.5 to 4.0 by axis. Of three sites it is on the one that is lowest at a charge of +1, by 1.17 and 1.36 eV in PBEsol. Its other charges were started only there, and on another site its levels may differ.", "Aligned by the mean electrostatic potential, HSE06's valence-band top lies 0.48 eV below r²SCAN+rVV10's, and its conduction-band bottom 0.36 eV above r²SCAN+rVV10's, whose gap is 1.08 eV with the supercell's settings. Unless it is said below, a deep level stays put while those edges move, so its depth changes by that edge's shift.", "The defect is neutral at every Fermi level, with no level in the gap.", "At a charge of 0, with one unpaired electron and 71% of the atoms' spin on two C and two O, its nearest C (at first 1.09 Å away) moves about 0.85 Å outwards, and one C and one O have formed a bond of 1.45 Å.", "By these energies the crystal can't form from Cl₂, H₂ and O₂ at 1000 K and 1 bar (−1.20 eV for Cl, −0.71 eV for H and −1.10 eV for O), so, of the growths that its competing phases allow, the one that needs the least of those gases is taken, whether or not it is the best. These energies put the crystal 367 meV per atom above its competing phases of other formulas, so it is taken as level with them, which narrows the chemical potentials' range or fixes them.", "The charge +1 would be stable if its energy weren't taken to move with the valence-band top from r²SCAN to HSE06. In our runs HSE06 gave about two thirds of such defects a positive charge, so any level near that band may be wrong, and +1 may be stable.", "No growth is in equilibrium with so unstable a crystal. Its own atoms' chemical potentials are on average 0.37 eV higher than those that are used, and one element's may be many times that, which would shift the formation energies, but not the levels. When neutral it costs about nothing, so it mixes freely with the host.", "At a charge of +1 and −1, where it isn't stable, the last carriers may be the band's own, which only so small a cell holds near the defect. In our runs such a defect very seldom keeps an odd electron at every Fermi level, so another stable charge and its level may well have been missed.", "The remaining notes are on the crystal's structure and ground state.", "Its volume ends 6% smaller than in the measured structure from which it began. The calculation leaves out thermal and zero-point expansion.", "In our tests on crystals of molecules, so narrow a gap in r²SCAN+rVV10 was typically 25 to 40% narrower than HSE06's, which may itself be too narrow."], "on_the_method": {"known_error": "This sort of defect wasn't checked systematically, but donors' levels deeper than 0.1 eV were 0.4 eV from measured ones on average, and anion vacancies' 0.6 eV; formation energies were 0.5 eV off for Schottky and Frenkel pairs, nearly all in halides, and a like calculation of neutral oxygen vacancies was 0.8 eV off."}}, "run_times": {"this_property": ["Our DFT code, r²SCAN single point, 2 runs (80 atoms): 6 s (12 k-points) and 40 s (48 k-points) on 16 vCPUs.", "Our DFT code, r²SCAN single point with band energies, 4 runs (80 atoms): from 13 s (30 k-points, bands at 4 k-points) to 50 s (12 k-points, bands at 39 k-points) on 16 vCPUs, summing to 92 s.", "Our DFT code, HSE06 single point with band energies (80 atoms, 8 k-points, bands at 1 k-point): 2.1 min on 32 vCPUs (Intel Xeon).", "Our DFT code, r²SCAN DFPT Γ-point phonons, permittivity and Born charges with their ground state (80 atoms, 24 k-points, further k-points of its own for the field's response): 24 min on 16 vCPUs (Intel Xeon).", "pydefect, finite-size charge corrections, 9 runs: 2 to 3 s each on 4 vCPUs, summing to 19 s.", "Its runs, timed or not, include those on the perfect crystal, and any on an element, but not those behind its hull of competing phases."]}}